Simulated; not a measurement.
{"formula": "TiO2", "space_group": "I4_1/amd", "property": "the phonon spectrum, its stability, and the vibrational entropy and zero-point energy", "method": {"name": "harmonic phonons, starting from the crystal as relaxed in r²SCAN", "program": "dft", "settings": {"functional": "r2SCAN"}, "run_in": "r²SCAN", "as_run": ["Harmonic phonons with r²SCAN, by frozen waves at 10 distinct wavevectors, interpolated by phonopy from a superlattice that is at least 10 Å across. The LO–TO splitting is from Born charges and ε∞ found by perturbation theory with r²SCAN."], "by_quantity": ["standard entropy: r²SCAN, harmonic, at 298 K", "heat capacity: r²SCAN, harmonic, at constant volume, at 298 K", "highest phonon at Γ without LO–TO splitting: r²SCAN, harmonic"], "in_general": "Force constants come from frozen waves, after relaxing the crystal again if the functional is another, and the LO–TO splitting from Born charges. Anharmonicity is left out, so a structure that heat keeps stable can have imaginary modes. Soft modes depend strongly on the cell, and therefore on the functional. Nine in ten simple crystals' entropies lie within 6% of measured ones (76 tests; CRC Handbook; Robie and Hemingway, 1995). The DFT code gives the forces and Born charges. Our own scripts find the force constants and frequencies at the calculated wavevectors. phonopy interpolates between them, and the scripts sum over its modes."}, "notes": ["Harmonic phonons with r²SCAN, by frozen waves at 10 distinct wavevectors, interpolated by phonopy from a superlattice that is at least 10 Å across. The LO–TO splitting is from Born charges and ε∞ found by perturbation theory with r²SCAN.", "Dispersion: every mode's frequency in cm⁻¹ along three lines from Γ, in the reciprocal axes of the conventional cell, up to the wave that doubles the primitive cell. A point with * is interpolated. At ζ = 0 the modes have the field of a long wave along that line."], "structure": {"origin_choice": 2, "cell": {"a": 3.778, "c": 9.583}, "sites": [["Ti", "4a", 0, 0.75, 0.125], ["O", "8e", 0, 0.25, 0.0823]], "relaxed_in": "r²SCAN", "starting_structure": "a measured one from the Crystallography Open Database"}, "values": {"has_no_imaginary_phonon_by_r²SCAN": true, "lowest_optical_phonon_at_Γ_(negative_if_imaginary)_by_r²SCAN_in_cm⁻¹": 137, "highest_phonon_at_Γ_without_the_LO_shift_by_r²SCAN_in_cm⁻¹": 631, "lowest_phonon_among_the_waves_that_double_the_cell_(negative_if_imaginary)_by_r²SCAN_in_cm⁻¹": 72, "most_imaginary_phonon_(negative_or_0_if_there_is_none)_by_r²SCAN_in_cm⁻¹": 0, "top_of_the_phonon_spectrum_by_r²SCAN_in_cm⁻¹": 865, "mean_phonon_frequency_by_r²SCAN_in_cm⁻¹": 388, "ratio_of_the_lowest_phonon_gap's_upper_edge_to_its_lower_(1_if_there_is_no_gap)_by_r²SCAN": 1, "zero-point_energy_by_r²SCAN_in_meV_per_atom": 72.2, "vibrational_entropy_at_298_K_by_r²SCAN_in_J/(K·mol_of_atoms)": 16.9, "harmonic_heat_capacity_at_298_K_by_r²SCAN_in_J/(K·mol_of_atoms)": 18.4}, "notes_on_the_results": {"notes": ["Stability: no mode is imaginary at the wavevectors that were calculated, and the interpolation finds none between them, though it can miss a weak instability to a uniform strain.", "At Γ the optical modes are at 137 (×2), 184 (×2), 238 (×2), 336, 384, 424 (×2), 505, 522, 547 and 631 (×2) cm⁻¹. That is without the field of a longitudinal wave, with which the highest is 860 cm⁻¹. The whole spectrum's top is 865 cm⁻¹.", "On the zone's boundary, where a wave doubles the cell, the lowest mode at each point is 72 cm⁻¹ at q = (0, 0, 1), 107 cm⁻¹ at q = (1/2, 0, 1/2) and 119 cm⁻¹ at q = (1/2, 1/2, 0). The softest has 73% of its kinetic energy on Ti and 27% on O, and moves the atoms mostly perpendicular to c. Ti moves furthest. Here q is in the reciprocal axes of the conventional cell.", "The spectrum has no gap wider than 6 cm⁻¹.", "The mean frequency is 388 cm⁻¹. By element it is 295 for Ti and 435 for O. At 298 K the root-mean-square displacement along one axis, averaged over all directions, is 0.070 Å for Ti and 0.082 Å for O.", "The zero-point energy is 72.2 meV per atom, and the vibrational free energy, with it, is 50 meV per atom at 298 K, −28 at 600 K and −185 at 1000 K. At 298 K the entropy is 16.9 and the heat capacity at constant volume 18.4 J/(K·mol of atoms), which is 74% of 3R. These leave out anharmonicity and thermal expansion.", "Along (ζ, 0, 0), ζ = 0: 0 (×3), 137 (×2), 184 (×2), 238, 336, 357, 384, 424, 505, 522, 547, 631 (×2), 860; ζ = 1/4*: 90, 100, 149, 177, 187, 232, 245, 266, 317, 377, 412, 435, 453, 495, 522, 633, 721, 861; ζ = 1/2: 106, 144, 150, 200, 233, 281, 285, 294, 325, 378, 398, 425, 483, 502, 535, 625, 762, 809; ζ = 3/4*: 105, 124, 172, 191, 201, 223, 279, 289, 312, 313, 397, 432, 479, 483, 518, 633, 740, 777; ζ = 1: 72 (×2), 151 (×2), 165 (×2), 247 (×2), 280 (×2), 394 (×2), 494 (×2), 633 (×2), 659 (×2).", "Along (ζ, ζ, 0), ζ = 0: as above; ζ = 1/8*: 64, 74, 141, 165, 185, 196, 221, 251, 350, 365, 402, 427, 476, 507, 519, 631, 701, 856; ζ = 1/4: 122, 130, 152, 227, 235, 255, 290, 292, 384, 399, 411, 426, 455, 513, 527, 631, 774, 845; ζ = 3/8*: 125, 143, 171, 189, 275, 329, 349, 355, 396, 397, 414, 464, 497, 498, 571, 625, 812, 832; ζ = 1/2: 119 (×2), 178 (×2), 340 (×2), 360 (×2), 389 (×2), 462 (×2), 503 (×2), 606 (×2), 824 (×2).", "Along (0, 0, ζ), ζ = 0: 0 (×3), 137 (×2), 184 (×2), 238 (×2), 384, 424 (×2), 505, 522, 547, 631 (×2), 730; ζ = 1/4*: 30 (×2), 64, 138 (×2), 181 (×2), 243 (×2), 373, 421 (×2), 496, 520, 564, 631 (×2), 725; ζ = 1/2: 54 (×2), 127, 142 (×2), 175 (×2), 257 (×2), 344, 411 (×2), 488, 513, 594, 632 (×2), 711; ζ = 3/4*: 68 (×2), 147 (×2), 168 (×2), 189, 273 (×2), 300, 400 (×2), 488, 504, 627, 632 (×2), 688; ζ = 1: 72 (×2), 151 (×2), 165 (×2), 247 (×2), 280 (×2), 394 (×2), 494 (×2), 633 (×2), 659 (×2)."]}, "run_times": {"this_calculation": ["r²SCAN single point, 17 runs: from 6 s (6 atoms, 256 k-points) to 36 s (12 atoms, 128 k-points) on 4 vCPUs, summing to 6.2 min.", "r²SCAN single point, 19 runs (24 atoms, 64 k-points): 9 to 34 s each on 16 vCPUs, summing to 3.9 min.", "r²SCAN DFPT permittivity and Born charges with their ground state (6 atoms, 200 k-points, further k-points of its own for the field's response): 10 s on 4 vCPUs (AMD EPYC).", "phonopy, phonon spectrum and thermal properties from given force constants (6 atoms): 2 s on 4 vCPUs (Intel Xeon).", "phonopy, phonon dispersion from given force constants (6 atoms): 1 s on 4 vCPUs (Intel Xeon).", "Together these used 89 vCPU-minutes."]}}